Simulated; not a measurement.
{"formula": "Ba2Tb2Co4O11", "space_group": "P2", "property": "band gap", "method": {"name": "HSE06, without phonons or spin–orbit coupling", "program": "our DFT code", "known_error": "In our tests HSE06 left no gap in two magnets that are measured to have one of about 1 eV or more."}, "notes": ["The calculation keeps the crystal's symmetry, so it could miss a gap that needs orbitals or charges to order, or atoms to pair.", "The remaining notes are on the crystal's structure and ground state.", "Tb is calculated as trivalent, with its 4f electrons held in the core, so their moment and levels are left out. Its PAW file is pslibrary's, regenerated with an added f projector that was set by agreement with VASP.", "r²SCAN+U can choose the wrong magnetic order, or give one to a crystal that really has none.", "With a U, an order of the d orbitals can distort a crystal far more than it really does."], "caution": "Some of these results are doubtful; see the notes after them.", "structure": {"cell": {"a": 7.566, "b": 3.828, "c": 15.737, "beta": 90.6}, "sites": [["Ba", "2e", 0.0029, 0, 0.373], ["Ba", "2e", 0.0049, 0.9975, 0.1256], ["Tb", "2e", 0.4929, 0.9995, 0.387], ["Tb", "2e", 0.4976, 0.9978, 0.8859], ["Co", "2e", 0.2522, 0.4996, 0.5011], ["Co", "2e", 0.253, 0.4967, 0.0002], ["Co", "2e", 0.2557, 0.4984, 0.7497], ["Co", "2e", 0.2699, 0.4938, 0.25], ["O", "1a", 0, 0.4995, 0], ["O", "1b", 0, 0.5022, 0.5], ["O", "1c", 0.5, 0.4938, 0], ["O", "1d", 0.5, 0.4992, 0.5], ["O", "2e", 0.0038, 0.5025, 0.7506], ["O", "2e", 0.2756, 0.9968, 0.9988], ["O", "2e", 0.2757, 0.9992, 0.5016], ["O", "2e", 0.292, 0.4945, 0.3689], ["O", "2e", 0.2973, 0.497, 0.8664], ["O", "2e", 0.3038, 0.9985, 0.7532], ["O", "2e", 0.3047, 0.4975, 0.1334], ["O", "2e", 0.3133, 0.4989, 0.6371], ["O", "2e", 0.3223, 0.9995, 0.2515]], "relaxed_in": "r²SCAN+U (U = 2.3 eV on Co)", "starting_structure": "a measured one from the Crystallography Open Database"}, "values": {"band_gap_eV": 0.0, "sizes_of_the_largest_moments_within_atomic_spheres_μB": {"Co": 2.74, "O": 0.13}}, "ground_state": {"method": "r²SCAN+U", "program": "our DFT code", "energy_above_hull_meV_per_atom": 63, "band_gap_eV": 0.0, "magnetic_order_without_4f_moments": "ferrimagnetic"}, "notes_on_the_results": {"notes": ["Neither spin has a gap at the Fermi level in HSE06.", "HSE06's state is the lower of two that were found with the d or f orbitals filled differently, by 21 meV per atom.", "HSE06's run for the gap ends with other moments than the ground state's: the net moment per formula unit goes from 1.19 to 1.57 μB.", "The remaining notes are on the crystal's structure and ground state.", "The crystal's structure is within 0.1 Å of space group P2/m.", "The crystal's relaxation began in space group Pmmm with 19 atoms in the primitive cell, and didn't keep that symmetry.", "The crystal comes out as a metal with its U, which suits insulators: a U favours moments, and an order of charges or orbitals that would open a gap can be missed."]}, "run_times": {"this_property": ["Our DFT code, HSE06 single point with band energies, 2 runs (38 atoms, 32 k-points, bands at 8 k-points, spin-polarised): 71 min to 5.2 h each on 32 vCPUs (AMD EPYC).", "Our DFT code, PBEsol+U single point (38 atoms, 8 k-points, spin-polarised): 5.2 min on 16 vCPUs (AMD EPYC).", "Our DFT code, PBEsol+U single point, 5 runs (38 atoms, 8 k-points, spin-polarised): 78 s to 2.1 min each on 4 vCPUs (AMD EPYC), summing to 9.6 min.", "Our DFT code, PBEsol+U search for the lowest filling of the orbitals (38 atoms, 8 k-points, spin-polarised, light settings): 6.7 min on 16 vCPUs (AMD EPYC).", "Together these used 207 vCPU-hours."]}}